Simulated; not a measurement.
{"formula": "K2NbF7", "space_group": "P2_1/c", "property": "phonon spectrum", "method": {"name": "harmonic phonons by finite displacements in r²SCAN", "program": "The DFT code for the forces and phonopy 4.13 for the interpolation, with our own scripts for the force constants and sums", "known_error": "In our tests of r²SCAN on insulators without moments, the highest optical frequency at Γ, without any longitudinal shift, was typically 1.3% from the measured one (91 crystals) and the entropy at 298 K 1.2% (62), with nine in ten within about 6 and 4%, but one soft polar mode was 30% too low."}, "notes": ["The force constants are from frozen waves at 8 distinct wavevectors, on a superlattice that is at least 11 Å across.", "The LO–TO splitting is from Born charges and ε∞ found by perturbation theory with r²SCAN.", "The optical frequencies at Γ are without the shift of the longitudinal modes.", "The sums over the modes are given whether or not the crystal survives to each temperature, and leave out anharmonicity and thermal expansion.", "An instability between the calculated wavevectors could be missed, as could a weak one to a uniform strain.", "The Debye temperature is that of a Debye spectrum with the same mean frequency, and can lie far from the usual one, which rests on the sound waves.", "The dispersion's lines are in the reciprocal axes of the conventional cell, and run from Γ up to the wave that doubles the primitive cell. A point with * is interpolated, which is least sure for the lowest branches, and can make a real mode imaginary. At ζ = 0 the longitudinal modes have their shift for that direction. Only the lowest and the highest modes are listed, and … stands for the rest.", "Wavevectors q are in the reciprocal axes of the conventional cell.", "The remaining notes are on the crystal's structure and ground state.", "The gap of a halide in r²SCAN is typically 25 to 35% too narrow, by our tests."], "structure": {"cell": {"a": 5.774, "b": 12.659, "c": 8.507, "beta": 90.07}, "sites": [["K", "4e", 0.237, 0.2173, 0.4451], ["K", "4e", 0.2378, 0.5599, 0.3204], ["Nb", "4e", 0.2735, 0.6289, 0.7799], ["F", "4e", 0.0433, 0.6075, 0.6111], ["F", "4e", 0.0439, 0.7442, 0.8018], ["F", "4e", 0.1934, 0.6253, 0.0009], ["F", "4e", 0.2077, 0.0216, 0.2914], ["F", "4e", 0.4348, 0.0767, 0.6303], ["F", "4e", 0.4641, 0.7424, 0.2933], ["F", "4e", 0.4662, 0.6099, 0.5914]], "relaxed_in": "r²SCAN", "starting_structure": "a calculated one from the Materials Project"}, "values": {"has_imaginary_modes": false, "highest_frequency_cm-1": 634, "optical_frequencies_at_gamma_cm-1": [42, 43, 47, 50, 52, 54, 60, 64, 66, 66, 72, 75, 79, 86, 87, 89, 93, 94, 94, 95, 98, 100, 103, 106, 109, 112, 113, 114, 117, 118, 118, 118, 119, 127, 128, 128, 129, 136, 138, 141, 142, 143, 149, 154, 154, 155, 156, 156, 165, 169, 172, 179, 183, 218, 221, 228, 229, 251, 253, 260, 263, 293, 294, 295, 297, 298, 300, 304, 307, 320, 321, 324, 324, 325, 327, 328, 330, 331, 338, 338, 341, 367, 371, 372, 374, 381, 383, 384, 389, 417, 420, 428, 429, 460, 460, 462, 462, 475, 480, 487, 499, 520, 526, 528, 531, 538, 540, 543, 563, 564, 579, 597, 598, 617, 618, 620, 622], "highest_longitudinal_frequency_at_gamma_cm-1": 634, "frequencies_at_zone_boundary_cm-1": {"q = (1/2, 0, 0)": [24, 30, 40, 48, 49, 56, 56, 57, 58, 61, 61, 66, 67, 70, 72, 75, 76, 78, 78, 81, 89, 91, 93, 95, 99, 103, 104, 105, 111, 117, 118, 119, 123, 125, 126, 126, 126, 127, 130, 135, 138, 140, 144, 144, 148, 151, 151, 154, 157, 161, 163, 165, 170, 171, 172, 183, 221, 222, 225, 229, 254, 256, 267, 270, 295, 295, 299, 300, 300, 302, 302, 307, 324, 325, 325, 327, 331, 333, 334, 336, 338, 341, 342, 351, 370, 370, 372, 374, 379, 381, 383, 384, 422, 426, 432, 441, 459, 463, 465, 465, 471, 479, 487, 493, 533, 534, 536, 541, 548, 550, 554, 554, 561, 564, 588, 606, 618, 619, 621, 621], "q = (0, 1/2, 0)": [28, 28, 29, 29, 42, 42, 49, 49, 61, 61, 66, 66, 70, 70, 75, 75, 83, 83, 89, 89, 95, 95, 100, 100, 104, 104, 106, 106, 112, 112, 118, 118, 119, 119, 120, 120, 126, 126, 131, 131, 136, 136, 140, 140, 146, 146, 154, 154, 155, 155, 163, 163, 169, 169, 191, 191, 220, 220, 228, 228, 252, 252, 262, 262, 296, 296, 296, 296, 300, 300, 306, 306, 321, 321, 324, 324, 328, 328, 330, 330, 336, 336, 340, 340, 368, 368, 374, 374, 382, 382, 386, 386, 419, 419, 428, 428, 460, 460, 462, 462, 478, 478, 490, 490, 523, 523, 534, 534, 545, 545, 569, 569, 573, 573, 610, 610, 619, 619, 626, 626], "q = (1/2, 1/2, 1/2)": [28, 28, 47, 47, 54, 54, 54, 54, 59, 59, 66, 66, 71, 71, 73, 73, 79, 79, 80, 80, 94, 94, 95, 95, 100, 100, 106, 106, 114, 114, 116, 116, 123, 123, 126, 126, 132, 132, 132, 132, 142, 142, 144, 144, 150, 150, 153, 153, 157, 157, 160, 160, 172, 172, 173, 173, 223, 223, 226, 226, 260, 260, 265, 265, 297, 297, 297, 297, 301, 301, 303, 303, 325, 325, 325, 325, 333, 333, 336, 336, 341, 341, 342, 342, 370, 370, 374, 374, 380, 380, 381, 381, 429, 429, 430, 430, 460, 460, 468, 468, 481, 481, 482, 482, 531, 531, 537, 537, 547, 547, 555, 555, 581, 581, 589, 589, 619, 619, 621, 621], "q = (1/2, 0, 1/2)": [29, 29, 48, 48, 54, 54, 58, 58, 62, 62, 65, 65, 68, 68, 69, 69, 74, 74, 82, 82, 94, 94, 96, 96, 99, 99, 107, 107, 114, 114, 118, 118, 121, 121, 126, 126, 130, 130, 137, 137, 140, 140, 146, 146, 147, 147, 154, 154, 157, 157, 163, 163, 166, 166, 176, 176, 223, 223, 227, 227, 260, 260, 265, 265, 297, 297, 297, 297, 302, 302, 303, 303, 324, 324, 326, 326, 333, 333, 336, 336, 340, 340, 343, 343, 371, 371, 373, 373, 380, 380, 382, 382, 426, 426, 433, 433, 461, 461, 466, 466, 481, 481, 482, 482, 528, 528, 531, 531, 558, 558, 563, 563, 575, 575, 586, 586, 619, 619, 621, 621], "q = (1/2, 1/2, 0)": [29, 29, 44, 44, 49, 49, 55, 55, 60, 60, 62, 62, 68, 68, 77, 77, 79, 79, 80, 80, 89, 89, 97, 97, 98, 98, 107, 107, 111, 111, 118, 118, 122, 122, 126, 126, 131, 131, 132, 132, 138, 138, 144, 144, 149, 149, 152, 152, 157, 157, 166, 166, 170, 170, 178, 178, 221, 221, 227, 227, 255, 255, 270, 270, 295, 295, 298, 298, 302, 302, 305, 305, 324, 324, 326, 326, 331, 331, 335, 335, 340, 340, 347, 347, 371, 371, 372, 372, 381, 381, 384, 384, 424, 424, 437, 437, 461, 461, 467, 467, 474, 474, 492, 492, 533, 533, 538, 538, 546, 546, 554, 554, 557, 557, 602, 602, 618, 618, 622, 622], "q = (0, 0, 1/2)": [38, 38, 39, 39, 44, 44, 52, 52, 58, 58, 60, 60, 66, 66, 77, 77, 84, 84, 88, 88, 95, 95, 100, 100, 102, 102, 109, 109, 111, 111, 116, 116, 118, 118, 119, 119, 129, 129, 135, 135, 139, 139, 141, 141, 147, 147, 149, 149, 156, 156, 170, 170, 174, 174, 179, 179, 219, 219, 228, 228, 258, 258, 259, 259, 293, 293, 299, 299, 301, 301, 304, 304, 322, 322, 325, 325, 329, 329, 330, 330, 333, 333, 337, 337, 371, 371, 374, 374, 383, 383, 386, 386, 421, 421, 425, 425, 459, 459, 463, 463, 481, 481, 488, 488, 525, 525, 529, 529, 536, 536, 542, 542, 595, 595, 613, 613, 624, 624, 628, 628], "q = (0, 1/2, 1/2)": [39, 39, 44, 44, 45, 45, 49, 49, 53, 53, 61, 61, 73, 73, 76, 76, 80, 80, 89, 89, 94, 94, 99, 99, 103, 103, 107, 107, 111, 111, 116, 116, 117, 117, 120, 120, 129, 129, 134, 134, 139, 139, 140, 140, 148, 148, 148, 148, 156, 156, 167, 167, 176, 176, 182, 182, 220, 220, 228, 228, 259, 259, 259, 259, 293, 293, 298, 298, 301, 301, 304, 304, 322, 322, 324, 324, 329, 329, 331, 331, 332, 332, 336, 336, 371, 371, 374, 374, 384, 384, 385, 385, 421, 421, 425, 425, 459, 459, 463, 463, 480, 480, 487, 487, 526, 526, 528, 528, 537, 537, 542, 542, 596, 596, 612, 612, 624, 624, 630, 630]}, "dispersion_cm-1": {"(ζ, 0, 0)": {"ζ = 0": [0, 0, 0, 42, 43, 47, 50, 52, 54, 60, 64, 66, 66, 72, 75, 79, 86, "…", 610, 617, 618, 622, 626], "ζ = 1/4*": [31, 31, 34, 39, 44, 46, 54, 54, 58, 58, 63, 64, 65, 73, 73, 78, "…", 608, 618, 619, 620, 624], "ζ = 1/2": [24, 30, 40, 48, 49, 56, 56, 57, 58, 61, 61, 66, 67, 70, 72, "…", 606, 618, 619, 621, 621]}, "(0, ζ, 0)": {"ζ = 0": [0, 0, 0, 42, 43, 50, 51, 52, 54, 60, 64, 66, 68, 72, 75, 79, 86, "…", 611, 618, 620, 622, 630], "ζ = 1/4*": [14, 15, 25, 40, 42, 43, 44, 57, 61, 61, 64, 67, 68, 71, 73, "…", 611, 618, 619, 623, 629], "ζ = 1/2": [28, 28, 29, 29, 42, 42, 49, 49, 61, 61, 66, 66, 70, 70, 75, 75, 83, 83, 89, 89, 95, 95, 99, 99, 104, 104, 105, 105, 112, 112, "…", 569, 569, 573, 573, 610, 610, 619, 619, 626, 626]}, "(0, 0, ζ)": {"ζ = 0": [0, 0, 0, 42, 43, 47, 50, 52, 54, 60, 66, 66, 67, 75, 76, 79, 86, "…", 597, 617, 618, 618, 622, 634], "ζ = 1/4*": [21, 22, 33, 40, 41, 49, 53, 53, 56, 56, 60, 62, 67, 74, 76, "…", 615, 619, 623, 624, 631], "ζ = 1/2": [38, 38, 39, 39, 44, 44, 52, 52, 58, 58, 61, 61, 66, 66, 77, 77, 84, 84, 88, 88, 95, 95, 100, 100, 102, 102, 109, 109, 111, 111, "…", 542, 542, 595, 595, 613, 613, 624, 624, 628, 628]}}, "density_of_states": {"bin_width_cm-1": 40, "percent_of_modes": [2, 12, 13, 14, 5, 3, 3, 7, 10, 7, 3, 5, 2, 6, 3, 4]}, "mean_frequency_cm-1": 266, "mean_frequency_by_element_cm-1": {"K": 129, "Nb": 284, "F": 303}, "debye_temperature_of_the_mean_frequency_K": 511, "widest_gap_cm-1": 28, "branch_groups": [{"branches": 56, "range_cm-1": [0, 198], "kinetic_energy_percent": {"F": 48, "K": 42}}, {"branches": 4, "range_cm-1": [218, 229], "kinetic_energy_percent": {"F": 96}}, {"branches": 4, "range_cm-1": [251, 270], "kinetic_energy_percent": {"F": 97}}, {"branches": 8, "range_cm-1": [292, 309], "kinetic_energy_percent": {"F": 87, "Nb": 12}}, {"branches": 12, "range_cm-1": [320, 351], "kinetic_energy_percent": {"F": 85, "Nb": 14}}, {"branches": 8, "range_cm-1": [367, 389], "kinetic_energy_percent": {"F": 99}}, {"branches": 4, "range_cm-1": [417, 441], "kinetic_energy_percent": {"F": 100}}, {"branches": 8, "range_cm-1": [458, 499], "kinetic_energy_percent": {"F": 99}}, {"branches": 16, "range_cm-1": [520, 634], "kinetic_energy_percent": {"F": 77, "Nb": 23}}], "zero_point_energy_meV_per_atom": 49.6, "vibrational_free_energy_meV_per_atom": {"50 K": 49, "100 K": 46, "200 K": 30, "298 K": 6, "600 K": -107, "1000 K": -315}, "vibrational_entropy_J_per_K_mol_atoms": {"50 K": 3.5, "100 K": 9.5, "200 K": 19.7, "298 K": 27.6, "600 K": 43.4, "1000 K": 55.8}, "isochoric_heat_capacity_J_per_K_mol_atoms": {"50 K": 6.0, "100 K": 11.5, "200 K": 18.0, "298 K": 21.0, "600 K": 23.8, "1000 K": 24.5}, "isochoric_specific_heat_at_298_K_J_per_g_K": 0.692, "mean_on_site_force_constant_N_per_m": {"K": 44, "Nb": 688, "F": 136}, "rms_displacement_along_one_axis_at_298_K_Å": {"K": 0.144, "Nb": 0.11, "F": 0.17}, "rms_displacement_along_one_axis_at_0_K_Å": {"K": 0.063, "Nb": 0.04, "F": 0.073}, "rms_displacement_by_axis_at_298_K_Å": {"K": {"a": 0.148, "b": 0.143, "c": 0.142}, "Nb": {"a": 0.111, "b": 0.109, "c": 0.11}, "F": {"a": 0.171, "b": 0.17, "c": 0.168}}}, "ground_state": {"method": "r²SCAN", "program": "dft", "energy_above_hull_meV_per_atom": 0, "magnetic_order": "none"}, "notes_on_the_results": {"notes": ["The zone's boundary is listed only where a wave doubles the cell. The softest mode there has 86% of its kinetic energy on F and 11% on K. F moves furthest."]}, "run_times": {"this_property": ["r²SCAN single point, 273 runs: from 17 s (40 atoms, 32 k-points) to 2.0 min (80 atoms, 16 k-points) on 16 vCPUs (Intel Xeon), summing to 4.2 h.", "r²SCAN DFPT permittivity and Born charges with their ground state (40 atoms, 16 k-points, further k-points of its own for the field's response): 38 s on 16 vCPUs (Intel Xeon).", "phonopy, phonon spectrum and thermal properties from given force constants (40 atoms): 31 s on 4 vCPUs (Intel Xeon).", "phonopy, phonon density of states from given force constants (40 atoms): 4 s on 4 vCPUs (Intel Xeon).", "phonopy, phonon dispersion from given force constants (40 atoms): 3 s on 4 vCPUs (Intel Xeon).", "Together these used 67 vCPU-hours."]}}